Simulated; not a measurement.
{"formula": "Sr5Al9", "space_group": "R-3m", "property": "orbital make-up of the electronic states", "method": {"name": "r²SCAN, with Löwdin's projections of the states", "program": "our DFT code", "known_error": "In our tests on 61 crystals, our DFT code and VASP agreed within 0.05 eV on a centre and 1 point on a share nine times in ten, but another choice of orbitals often changes a share by 10 to 60% of itself, and typically moves a centre by 0.1 eV, or by 0.3 for an early metal's d and 0.7 for a metal's p."}, "notes": ["Our DFT code projects the states on free atoms' orbitals, made orthogonal by Löwdin's method, and our own script averages over energy, so counts and shares are approximate.", "A shell's centre is the mean energy of the middle 80% of its filled states, over all its element's atoms, and its marks are the means around their 10% and 90% points. Its count includes its share of the bonds, so a formally empty shell has one too.", "Energies are from the Fermi level, and states are counted down to −17 eV. A shell may have gaps between its marks, so its centre is a mean and needn't be a level. Weight in a distant band can pull a mark far out, and the centre too.", "Densities of states are of both spins, and are converged to about 5%, except beside narrow peaks and in dips. Those at the Fermi level are averaged over about 0.1 eV, so beside a steep edge they take in its tail.", "The rest of the states lies in shells that aren't named, such as most elements' outer s, or in no orbital, as between the atoms. Most metals' empty p shells aren't projected on, so their neighbours' counts and shares take in part of that weight.", "The empty d shell of Sr is projected on for the shares, and not for the counts.", "The d shell of Sr is wide enough to take in part of the neighbours' states, so its weight at the Fermi level can be too high."], "structure": {"cell": {"a": 5.861, "c": 35.613}, "sites": [["Sr", "3a", 0, 0, 0], ["Sr", "6c", 0, 0, 0.1832], ["Sr", "6c", 0, 0, 0.283], ["Al", "3b", 0, 0, 0.5], ["Al", "6c", 0, 0, 0.3764], ["Al", "18h", 0.1631, 0.8369, 0.1011]], "relaxed_in": "r²SCAN", "starting_structure": "a measured one from the Crystallography Open Database"}, "values": {"filled_shells": {"Al 3p": {"electrons_per_atom": 2.6, "centre_eV": -2.37, "lower_mark_eV": -6.0, "upper_mark_eV": -0.5}}, "states_at_the_fermi_level_per_eV_per_atom": 0.41, "mean_states_per_eV_per_atom_in_ranges_from_the_fermi_level": {"−1.5 to 0 eV": 0.53, "−0.3 to 0 eV": 0.45, "0 to 0.3 eV": 0.38, "0 to 1.5 eV": 0.39}, "shares_at_the_fermi_level_percent": {"Al 3p": 52, "Sr 4d": 36, "the rest": 12}, "states_at_the_fermi_level_per_eV_per_atom_of_its_element": {"Sr 4d": 0.42, "Al 3p": 0.33}}, "ground_state": {"method": "r²SCAN", "program": "our DFT code", "energy_above_hull_meV_per_atom": 0, "magnetic_order": "none"}, "notes_on_the_results": {"notes": ["Within 1.5 eV of the Fermi level the density of states, per eV and atom and averaged over about 0.1 eV, is highest (0.82) at −1.40 eV. It stays above half of that from −2.03 to −0.73 eV. Within 1.5 eV of the Fermi level it is lowest (0.26) at +0.30 eV."]}, "run_times": {"this_property": ["Our DFT code, r²SCAN single point with density of states, 2 runs (14 atoms, 7×7×7 k-mesh, 13×13×13 k-mesh for the density of states): 30 to 50 s each on 16 vCPUs.", "Of these, the runs added for the analysis of the shells used 8.0 vCPU-minutes.", "Of these, the runs added for the analysis of the Fermi level used 13 vCPU-minutes."]}}